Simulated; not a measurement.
{"formula": "C16H14N4OS", "space_group": "P-1", "property": "refractive index and optical absorption", "method": {"name": "r²SCAN+rVV10 by independent particles, moved to HSE06's gap, without excitons, local fields, phonons or spin–orbit coupling", "program": "dft", "known_error": "In our tests on three crystals of molecules or rare-gas atoms the refractive index was 6 to 9% too high, partly because their relaxed cells are denser than the measured ones."}, "notes": ["Local fields, which are strong in a molecule or a molecular ion, would lower the index most along its bonds, and can halve the birefringence, though they hardly changed a carbonate's.", "The onsets rest on HSE06's gap, which is too narrow in such crystals, and leave out excitons, which lower a real edge and so take back much of that error, or reverse it. In our two tests, that gap lay 0.3 and 0.4 eV above the measured edge of absorption.", "Coordinates of k are in the reciprocal axes of the conventional cell.", "The remaining notes are on the crystal's structure and ground state.", "In a crystal of molecules, the gap in r²SCAN+rVV10 was typically 35 to 45% narrower than by G₀W₀ in our tests."], "caution": "The crystal's structure or ground state is in some doubt; see the notes after the results.", "structure": {"cell": {"a": 7.691, "b": 10.31, "c": 9.912, "alpha": 90.1, "beta": 102.1, "gamma": 112.38}, "sites": [["C", "2i", 0.0074, 0.3181, 0.0278], ["C", "2i", 0.1064, 0.3782, 0.413], ["C", "2i", 0.1267, 0.2687, 0.4861], ["C", "2i", 0.1886, 0.628, 0.3818], ["C", "2i", 0.2071, 0.7233, 0.0074], ["C", "2i", 0.2213, 0.5181, 0.4653], ["C", "2i", 0.2538, 0.897, 0.3282], ["C", "2i", 0.2607, 0.2983, 0.6122], ["C", "2i", 0.2942, 0.6576, 0.9361], ["C", "2i", 0.3428, 0.9868, 0.769], ["C", "2i", 0.3298, 0.8327, 0.1085], ["C", "2i", 0.3568, 0.5473, 0.5914], ["C", "2i", 0.3884, 0.1831, 0.9413], ["C", "2i", 0.3758, 0.4369, 0.6645], ["C", "2i", 0.4686, 0.1145, 0.8671], ["C", "2i", 0.494, 0.7027, 0.9632], ["H", "2i", 0.0013, 0.3576, 0.3156], ["H", "2i", 0.0447, 0.2419, 0.092], ["H", "2i", 0.0638, 0.3211, 0.9352], ["H", "2i", 0.0792, 0.4217, 0.0856], ["H", "2i", 0.0387, 0.1605, 0.4465], ["H", "2i", 0.2035, 0.5707, 0.8587], ["H", "2i", 0.3269, 1.011, 0.6607], ["H", "2i", 0.1987, 0.9436, 0.7895], ["H", "2i", 0.2329, 0.1436, 0.9261], ["H", "2i", 0.2747, 0.2127, 0.6701], ["H", "2i", 0.4022, 0.9055, 0.7796], ["H", "2i", 0.4402, 0.3495, 0.0927], ["H", "2i", 0.4469, 0.6551, 0.633], ["H", "2i", 0.5198, 0.5423, 0.2374], ["O", "2i", 0.063, 0.6062, 0.2785], ["N", "2i", 0.1169, 0.0324, 0.2417], ["N", "2i", 0.1723, 0.9812, 0.3608], ["N", "2i", 0.1597, -0.0172, 0.1388], ["N", "2i", 0.2481, 0.8978, 0.1907], ["S", "2i", 0.3585, 0.8078, 0.4451]], "relaxed_in": "r²SCAN+rVV10", "starting_structure": "a measured one from the Crystallography Open Database"}, "values": {"refractive_index_at_long_wavelengths": 1.82, "electronic_permittivity": 3.3, "refractive_index_at_589_nm": 1.87, "refractive_index_at_589_nm_by_polarisation": {"at 40° from a": 1.74, "at 48° from c": 1.92, "at 7° from b": 1.95}, "birefringence_at_long_wavelengths": 0.184, "birefringence_at_589_nm": 0.211, "abbe_number": 21, "onset_of_direct_absorption_at_1_per_μm_eV": 4.12, "onset_above_band_gap_eV": 0.26, "onset_of_direct_absorption_at_10_per_μm_eV": 4.46, "direct_absorption_at_589_nm_per_μm": 0, "efficiency_of_an_ideal_solar_cell_0.5_μm_thick_by_direct_absorption_percent": 0.0}, "ground_state": {"method": "r²SCAN+rVV10", "program": "dft", "energy_above_hull_meV_per_atom": 264, "magnetic_order": "none"}, "notes_on_the_results": {"notes": ["Every transition is moved up by 0.80 eV, which makes the least direct gap 3.92 eV, as in HSE06. The band gap in HSE06 is 3.85 eV, and without phonons nothing is absorbed between the two.", "The transition across r²SCAN+rVV10's least direct gap, at the zone-boundary point k = (0, 0.5, −0.5), is forbidden or nearly so: its Kane energy 2|p|²/m is under 0.01 eV. The first transition at that point whose mean Kane energy is 1 eV or more lies 0.98 eV higher.", "Some polarisation reaches 1 per μm at 3.95 eV, and at 4.25 eV all of them do, a spread of 0.31 eV. The first polarisation lies at 24° from b and the last at 34° from a, 70° apart. In between, the strongest absorption falls back to 0.96 per μm, at 4.02 eV.", "Up to 11 eV, the mean ε₂, smoothed by 0.1 eV, has peaks of 3.5 at 4.6 eV, 4.8 at 6.0 eV and 2.1 at 7.4 eV.", "The remaining notes are on the crystal's structure and ground state.", "The crystal's relaxation moved far from the starting structure.", "Its volume ends 9% smaller and its cell's c ends 11% shorter than in the measured structure from which it began. The calculation leaves out thermal and zero-point expansion."]}, "run_times": {"this_property": ["HSE06 single point with band energies (72 atoms, 12 k-points, bands at 7 k-points): 51 s on 32 vCPUs (Intel Xeon).", "r²SCAN+rVV10 single point with independent-particle optics (72 atoms, 24 k-points, 282 bands, k·p interpolation between the k-points): 39 s on 16 vCPUs (AMD EPYC).", "r²SCAN+rVV10 single point with independent-particle optics (72 atoms, 24 k-points, 1 k-point for the optics, 100 empty bands): 33 s on 16 vCPUs (AMD EPYC).", "Together these used 46 vCPU-minutes."]}}